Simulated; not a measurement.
{"formula": "CaCu2(P2O7)2", "space_group": "P-1", "property": "electric field gradients and quadrupole couplings", "method": {"name": "r²SCAN", "program": "dft", "known_error": "In our tests on 74 crystals, 83 quadrupole couplings of various elements lay typically 10% from the measured ones, and within 25% four times in five, though small ones can be far off."}, "notes": ["The gradients are for atoms at rest. Vzz is the tensor's principal value of largest size. A coupling is the size of eQVzz/h, for the isotope's tabulated quadrupole moment Q (Stone, IAEA, INDC(NDS)-0833, 2021). A site's number counts its element's sites in the structure's order.", "The remaining notes are on the crystal's structure and ground state.", "In our tests on oxides and fluorides of Cu or Ag that is beyond divalent, the gap in r²SCAN was typically 45 to 65% narrower than HSE06's, which may itself be too wide."], "caution": "Some of these results are doubtful; see the notes after them.", "values": {"sites": {"Ca": {"Vzz_1e21_V_per_m2": -5.11, "asymmetry": 0.25, "isotope": "43Ca", "quadrupole_coupling_size_MHz": 5.04, "highest_NQR_line_MHz": 1.07}, "Cu1": {"Vzz_1e21_V_per_m2": -22.1, "asymmetry": 0.14, "Vzz_axis": "at 76° to its shortest bond (to O)", "isotope": "63Cu", "quadrupole_coupling_size_MHz": 117, "highest_NQR_line_MHz": 58.9}, "Cu2": {"Vzz_1e21_V_per_m2": -20.9, "asymmetry": 0.15, "Vzz_axis": "at 90° to its shortest bond (to O)", "isotope": "63Cu", "quadrupole_coupling_size_MHz": 111, "highest_NQR_line_MHz": 55.7}, "P1": {"Vzz_1e21_V_per_m2": 5.71, "asymmetry": 0.82}, "P2": {"Vzz_1e21_V_per_m2": 5.41, "asymmetry": 0.92}, "P3": {"Vzz_1e21_V_per_m2": -4.88, "asymmetry": 0.61}, "P4": {"Vzz_1e21_V_per_m2": -5.61, "asymmetry": 0.75}, "O1": {"Vzz_1e21_V_per_m2": 7.36, "asymmetry": 0.07, "isotope": "17O", "quadrupole_coupling_size_MHz": 4.56, "highest_NQR_line_MHz": 1.37}, "O2": {"Vzz_1e21_V_per_m2": 10.1, "asymmetry": 0.99, "isotope": "17O", "quadrupole_coupling_size_MHz": 6.24, "highest_NQR_line_MHz": 1.65}, "O3": {"Vzz_1e21_V_per_m2": -12.6, "asymmetry": 0.98, "isotope": "17O", "quadrupole_coupling_size_MHz": 7.81, "highest_NQR_line_MHz": 2.07}, "O4": {"Vzz_1e21_V_per_m2": 11.3, "asymmetry": 0.95, "isotope": "17O", "quadrupole_coupling_size_MHz": 7.02, "highest_NQR_line_MHz": 1.87}, "O5": {"Vzz_1e21_V_per_m2": 9.88, "asymmetry": 0.85, "isotope": "17O", "quadrupole_coupling_size_MHz": 6.11, "highest_NQR_line_MHz": 1.66}, "O6": {"Vzz_1e21_V_per_m2": 7.64, "asymmetry": 0.4, "isotope": "17O", "quadrupole_coupling_size_MHz": 4.73, "highest_NQR_line_MHz": 1.38}, "O7": {"Vzz_1e21_V_per_m2": 13.5, "asymmetry": 0.4, "isotope": "17O", "quadrupole_coupling_size_MHz": 8.33, "highest_NQR_line_MHz": 2.43}, "O8": {"Vzz_1e21_V_per_m2": 12.9, "asymmetry": 0.51, "isotope": "17O", "quadrupole_coupling_size_MHz": 7.98, "highest_NQR_line_MHz": 2.29}, "O9": {"Vzz_1e21_V_per_m2": 8.3, "asymmetry": 0.33, "isotope": "17O", "quadrupole_coupling_size_MHz": 5.14, "highest_NQR_line_MHz": 1.51}, "O10": {"Vzz_1e21_V_per_m2": 11.0, "asymmetry": 0.64, "isotope": "17O", "quadrupole_coupling_size_MHz": 6.84, "highest_NQR_line_MHz": 1.92}, "O11": {"Vzz_1e21_V_per_m2": 12.6, "asymmetry": 0.78, "isotope": "17O", "quadrupole_coupling_size_MHz": 7.8, "highest_NQR_line_MHz": 2.14}, "O12": {"Vzz_1e21_V_per_m2": -12.0, "asymmetry": 0.76, "isotope": "17O", "quadrupole_coupling_size_MHz": 7.43, "highest_NQR_line_MHz": 2.04}, "O13": {"Vzz_1e21_V_per_m2": -10.5, "asymmetry": 0.75, "isotope": "17O", "quadrupole_coupling_size_MHz": 6.53, "highest_NQR_line_MHz": 1.8}, "O14": {"Vzz_1e21_V_per_m2": 7.4, "asymmetry": 0.1, "isotope": "17O", "quadrupole_coupling_size_MHz": 4.58, "highest_NQR_line_MHz": 1.37}}}, "structure": {"cell": {"a": 5.289, "b": 7.88, "c": 12.699, "alpha": 90.89, "beta": 92.59, "gamma": 89.8}, "sites": [["Ca", "2i", 0.2129, 0.1788, 0.2283], ["Cu", "2i", 0.2297, 0.1443, 0.8787], ["Cu", "2i", 0.2628, 0.6401, 0.6228], ["P", "2i", 0.1889, 0.3019, 0.512], ["P", "2i", 0.2349, 0.5322, 0.8346], ["P", "2i", 0.2655, 0.0289, 0.6678], ["P", "2i", 0.3185, 0.8098, 0.9861], ["O", "2i", 0.0349, 0.442, 0.1988], ["O", "2i", 0.0896, 0.1233, 0.7434], ["O", "2i", 0.1005, 0.6613, 0.4942], ["O", "2i", 0.1391, 0.8514, 0.6574], ["O", "2i", 0.2022, 0.9073, 0.8892], ["O", "2i", 0.1944, 0.842, 0.0862], ["O", "2i", 0.2161, 0.1115, 0.5559], ["O", "2i", 0.2857, 0.6162, 0.9498], ["O", "2i", 0.314, 0.3014, 0.4091], ["O", "2i", 0.3102, 0.4105, 0.6021], ["O", "2i", 0.3424, 0.3537, 0.8463], ["O", "2i", 0.3885, 0.1624, 0.0122], ["O", "2i", 0.4141, 0.627, 0.7611], ["O", "2i", 0.463, 0.975, 0.2994]], "relaxed_in": "r²SCAN", "starting_structure": "a calculated one from the Materials Project"}, "ground_state": {"method": "r²SCAN", "program": "dft", "energy_above_hull_meV_per_atom": 84, "magnetic_order": "none"}, "notes_on_the_results": {"notes": ["By Löwdin's projections, Cu1's d orbitals hold 9.11 electrons, and dxy + dx²−y² − (dxz + dyz)/2 − dz² is −0.78, with z along the axis of Vzz; Cu2's d orbitals hold 9.12 electrons, and dxy + dx²−y² − (dxz + dyz)/2 − dz² is −0.77, with z along the axis of Vzz. These counts move charge from anions to cations, so they compare only between sites with like neighbours, and to about 0.03 electron. A positive imbalance makes Vzz more positive, but uneven p orbitals, which aren't counted, often outweigh it.", "Where the asymmetry is near 1, Vzz's sign and axis say little."]}, "run_times": {"this_property": ["r²SCAN single point with electric field gradients (42 atoms, 80 k-points): 37 s on 16 vCPUs (AMD EPYC).", "r²SCAN single point (42 atoms, 80 k-points): 40 s on 16 vCPUs (AMD EPYC).", "Together these used 21 vCPU-minutes."]}}